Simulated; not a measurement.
{"formula": "Ni7Sb3", "space_group": "C2/m", "property": "orbital make-up of the electronic states", "method": {"name": "r²SCAN, with Löwdin's projections of the states", "program": "our DFT code", "known_error": "In our tests on 61 crystals, our DFT code and VASP agreed within 0.05 eV on a centre and 1 point on a share nine times in ten, but another choice of orbitals often changes a share by 10 to 60% of itself, and typically moves a centre by 0.1 eV, or by 0.3 for an early metal's d and 0.7 for a metal's p."}, "notes": ["Our DFT code projects the states on free atoms' orbitals, made orthogonal by Löwdin's method, and our own script averages over energy, so counts and shares are approximate.", "A shell's centre is the mean energy of the middle 80% of its filled states, over all its element's atoms, and its marks are the means around their 10% and 90% points. Its count includes its share of the bonds, so a formally empty shell has one too.", "Energies are from the Fermi level, and states are counted down to −12 eV, or −17 for Sb 5s and Sb 5p. A shell may have gaps between its marks, so its centre is a mean and needn't be a level. Weight in a distant band can pull a mark far out, and the centre too.", "Densities of states are of both spins, and are converged to about 5%, except beside narrow peaks and in dips. Those at the Fermi level are averaged over about 0.1 eV, so beside a steep edge they take in its tail.", "The rest of the states lies in shells that aren't named, such as most elements' outer s, or in no orbital, as between the atoms. Most metals' empty p shells aren't projected on, so their neighbours' counts and shares take in part of that weight.", "These states are calculated without spin–orbit coupling, which would split Sb 5p."], "structure": {"cell": {"a": 14.138, "b": 3.782, "c": 5.244, "beta": 106.98}, "sites": [["Ni", "2a", 0, 0, 0], ["Ni", "4i", 0.1897, 0, 0.6603], ["Ni", "4i", 0.4023, 0, 0.6795], ["Ni", "4i", 0.4057, 0, 0.1732], ["Sb", "2c", 0, 0, 0.5], ["Sb", "4i", 0.1919, 0, 0.163]], "relaxed_in": "r²SCAN", "starting_structure": "a calculated one from the Alexandria database"}, "values": {"filled_shells": {"Ni 3d": {"electrons_per_atom": 9.0, "centre_eV": -1.97, "lower_mark_eV": -3.8, "upper_mark_eV": -0.8}, "Sb 5s": {"electrons_per_atom": 1.6, "centre_eV": -10.82, "lower_mark_eV": -12.7, "upper_mark_eV": -4.8}, "Sb 5p": {"electrons_per_atom": 3.6, "centre_eV": -5.11, "lower_mark_eV": -7.6, "upper_mark_eV": -2.0}}, "states_at_the_fermi_level_per_eV_per_atom": 0.64, "mean_states_per_eV_per_atom_in_ranges_from_the_fermi_level": {"−1.5 to 0 eV": 1.67, "−0.3 to 0 eV": 0.73, "0 to 0.3 eV": 0.6, "0 to 1.5 eV": 0.45}, "shares_at_the_fermi_level_percent": {"Ni 3d": 76, "Sb 5p": 17, "Sb 5s": 2, "the rest": 5}, "states_at_the_fermi_level_per_eV_per_atom_of_its_element": {"Ni 3d": 0.69, "Sb 5s": 0.052, "Sb 5p": 0.36}}, "ground_state": {"method": "r²SCAN", "program": "our DFT code", "energy_above_hull_meV_per_atom": 120, "magnetic_order": "none"}, "notes_on_the_results": {"notes": ["Within 1.5 eV of the Fermi level the density of states, per eV and atom and averaged over about 0.1 eV, is highest (3.17) at −1.45 eV. It stays above half of that from −1.98 to −0.83 eV, which reaches beyond those 1.5 eV. Within 1.5 eV of the Fermi level it is lowest (0.34) at the upper end of that range."]}, "run_times": {"this_property": ["Our DFT code, r²SCAN single point with density of states (10 atoms, 700 k-points, 4,212-point k-mesh for the density of states): 2.6 min on 16 vCPUs (Intel Xeon)."]}}